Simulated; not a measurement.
{"what": "The least recoil energy that knocks AlF off a surface, as in sputtering and in the ion step of plasma atomic layer etching", "surface": "bare α-Al₂O₃(0001), then modified (O replaced by 2 F: 10 in the cell, or 7.3 per nm²)", "kick": "It's given to the group AlF, led by its Al, along the outward normal. All its atoms get the same velocity, whereas a real collision usually hits one. Of a recoil of the Al alone, only 59% would be the motion of the group as a whole, so its threshold could be quite different.", "series": "Other records change the material, its ending, the modifier, its coverage, the kicked atoms or the angle.", "method": "Born–Oppenheimer molecular dynamics in plane-wave PAW DFT, with r²SCAN in VASP, a cutoff of 400 eV and no dipole correction. It has Γ alone, Gaussian smearing of 0.08 eV, whose free energy it follows, and the PAW files Al, F and O.", "search": "The kicked atoms are given one common velocity, and the rest start still, at 0 K. Velocity Verlet moves them on VASP's forces, with no thermostat and a time step that keeps each move under about 0.1 Å. As bonds stretch, the electrons are solved again from spin-polarised starts, and a lower state is taken. A trial near the threshold then goes back to about where that state became the lower. The energy that it still gains is added to the outward motion of the kicked atoms and their ligands. A trial ends once the leading atom has turned back, or has come clear, with whatever it carries, by 2.5 Å more than the covalent radii's sum and at least 4 Å, or by 0.8 Å less once it's over the whole slab and pulled by under 0.2 eV/Å. One that does neither in 1.6 ps or 700 steps, or that nears the slab's next image, counts as not leaving. One that is clear counts as leaving if it has energy to spare. That is its kinetic energy along the normal, less the binding that remains and the numerical drift of the total energy, of which a hot molecule, or one with atoms that weren't kicked, is charged only its rise's share. The binding comes from the slab and the fragment calculated apart, each neutral and as it stands. Kicks are tried until one that takes it off and one that doesn't lie within 6%. That assumes that a stronger kick never does less, which can fail where the atom runs into others or can take them with it. Where that seemed likely, a weaker kick was tried too.", "limits": "This is one site and one direction, and counts only the first flight. What leaves is taken to be neutral, and the electrons stay in their lowest state that was found. Their total spin is free to change, which a real flight may be too quick for, and would then cost more. There are no vibrations, which would spread the threshold, and no spin–orbit coupling, which would lower it for a heavy open-shell atom. It isn't the ion energy at which sputtering begins, since an ion passes on only part of its energy, and that has to be turned outwards.", "check_against_measurements": "Three thresholds in r²SCAN were checked against electron-beam damage. A threshold's largest part is the energy to free an atom, which was checked by 24 elements' cohesive energies, without zero-point or spin–orbit terms. In r²SCAN those are a mean of 0.36 eV (6%) off, and the differences between elements 0.51 eV (25%), of which 94% have the right sign. The three thresholds meet the marks that were set beforehand, and those differences miss theirs, of 20%. Neither check has a surface of this sort, so it's unchecked.", "slab": "Al₅₆F₂₀O₇₄, over 137 Å². The slab was cut from the bulk crystal, with 4 Al–O₃–Al layers, of which the lowest is held. Its back is bare and relaxed. The modified layer is the lowest, in r²SCAN+rVV10 in our DFT code, of those that learned potentials proposed after 16,765 trial structures. A plasma leaves a layer that is less ordered, and often thicker. Its lattice is r²SCAN+rVV10's, from our DFT code. Its free atoms were relaxed in r²SCAN in VASP, to a largest force of 0.03 eV/Å.", "threshold_in_r²SCAN": {"eV": 8.3, "between_eV": [8.098, 8.51], "found": "as the middle of those two kicks, to within 2.5%", "the_Al_leaves_just_above_it_as": "AlF₃"}, "the_kicked_atoms": {"about": "In r²SCAN, before the kick. Bonds are judged by distance, up to 1.25 times the covalent radii's sum, but none is counted between a compound's cations, and only one for an H on a non-metal. Bader's charges scatter by about 0.1 e between like atoms.", "kicked_mass_Da": 46.0, "depth_of_the_Al_under_the_highest_atom_Å": 0.88, "bonds_to_the_rest_Å": {"Al–O": [1.72], "Al–F": [1.75, 1.78]}, "bonds_within_the_group_Å": {"Al–F": [1.64]}, "Bader_charges_e": {"the_kicked_Al": 2.51, "the_whole_group": 1.68, "mean_of_the_atoms_that_hold_it": {"F": -0.86, "O": -1.63}}, "the_slab's_gap_on_these_k_points_eV": 5.52}, "frozen_removal_energy": {"about": "The energy to take the kicked atoms far away with every atom frozen, theirs and the slab's, as single points on the r²SCAN structure. The slab and the free atoms are each neutral, and each the lowest that a few starting spins led to. The other methods start from r²SCAN's electronic states, and only rVV10 has long-range dispersion. Nothing relaxes, so it's more than a desorption energy.", "eV": {"r²SCAN": 12.0, "r²SCAN+rVV10": 12.19, "PBEsol": 11.38, "RPBE": 10.25, "HSE06": 12.15}, "the_methods": "agree that it costs energy", "spread_eV": 1.94, "spread_%_of_r²SCAN's": 16.2, "moments_in_r²SCAN_μB": {"free AlF": 0, "the slab that is left": 1.99}}, "trials_in_r²SCAN": [{"kick_eV": 6.978, "outcome": "the Al turned back", "after_fs": 182, "steps_calculated": 71, "highest_rise_of_the_group's_centre_Å": 2.38, "drift_of_the_total_energy_%_of_the_kick": 2.2}, {"kick_eV": 7.706, "outcome": "the Al turned back", "after_fs": 204, "steps_calculated": 81, "highest_rise_of_the_group's_centre_Å": 2.91, "drift_of_the_total_energy_%_of_the_kick": 2.0}, {"kick_eV": 8.098, "outcome": "the Al turned back", "after_fs": 248, "steps_calculated": 97, "highest_rise_of_the_group's_centre_Å": 3.22, "drift_of_the_total_energy_%_of_the_kick": 2.2}, {"kick_eV": 8.51, "outcome": "AlF₃ leaves", "after_fs": 282, "steps_calculated": 111, "highest_rise_of_the_group's_centre_Å": 4.18, "kinetic_energy_along_the_normal_eV": 0.28, "binding_that_remains_eV": 0.1, "spare_eV": 0.09, "drift_of_the_total_energy_%_of_the_kick": 2.6}, {"kick_eV": 9.009, "outcome": "AlF₃ leaves", "after_fs": 209, "steps_calculated": 91, "highest_rise_of_the_group's_centre_Å": 4.23, "kinetic_energy_along_the_normal_eV": 0.82, "binding_that_remains_eV": 0.1, "spare_eV": 0.65, "drift_of_the_total_energy_%_of_the_kick": 1.7}, {"kick_eV": 11.63, "outcome": "AlF₃ leaves", "after_fs": 97, "steps_calculated": 58, "highest_rise_of_the_group's_centre_Å": 3.62, "kinetic_energy_along_the_normal_eV": 2.98, "binding_that_remains_eV": 0.14, "spare_eV": 2.74, "drift_of_the_total_energy_%_of_the_kick": 1.2}, {"kick_eV": 17.1, "outcome": "AlF₃ leaves", "after_fs": 76, "steps_calculated": 58, "highest_rise_of_the_group's_centre_Å": 3.86, "kinetic_energy_along_the_normal_eV": 6.05, "binding_that_remains_eV": 0.14, "spare_eV": 5.79, "drift_of_the_total_energy_%_of_the_kick": 1.0}], "the_slowest_flight_that_left": {"about": "In r²SCAN, after the kick of 8.51 eV. The rise, the kinetic energy and the pull are along the normal, for the centre of mass of the kicked atoms with any ligands that hung on them, less any that have broken away. Their moment is that within the PAW spheres, which hold only part of it.", "columns": ["fs", "rise_Å", "kinetic_energy_eV", "the_cell's_potential_energy_eV", "pull_back_eV_per_Å", "moment_μB"], "rows": [[8.84, 0.51, 6.9, 1.48, 4.43, 0.0], [19.64, 1.03, 4.46, 3.3, 4.88, 0.0], [33.35, 1.53, 2.09, 4.52, 4.24, 0.0], [54.24, 2.02, 1.06, 5.18, -0.24, 0.0], [77.17, 2.51, 0.95, 5.82, 1.15, 0.0], [112.55, 3.02, 0.37, 6.04, -1.82, 0.0], [155.91, 3.51, 0.16, 6.13, -0.12, 0.0], [251.57, 4.01, 0.06, 6.35, -0.77, 0.0]], "hardest_pull_eV_per_Å": 4.92, "at_a_rise_of_Å": 1.1, "as_AlF₃_comes_clear": {"angle_from_the_normal_deg": 56, "kinetic_energy_of_its_sideways_motion_eV": 0.63, "kinetic_energy_of_its_rotation_and_vibration_eV": 0.93, "kinetic_energy_of_the_slab_eV": 0.49, "largest_move_of_an_atom_of_the_slab_Å": 0.32}}, "tests_of_the_method": {"The frozen removal energy in r²SCAN on a shifted 2×2 mesh": {"eV": 12.0, "difference_eV": 0.0, "difference_%": 0.0}}, "structure": {"about": "In Å, with atoms counted from 0.", "cell": [[12.576, 0.0, 0.0], [-6.288, 10.891, 0.0], [0.0, 0.0, 23.1]], "symbols": ["Al", "Al", "Al", "Al", "Al", "Al", "Al", "O", "O", "O", "O", "O", "O", "O", "O", "O", "O", "O", "O", "O", "O", "O", "O", "O", "O", "O", "O", "O", "Al", "Al", "Al", "Al", "Al", "Al", "Al", "Al", "Al", "Al", "Al", "Al", "Al", "Al", "O", "O", "O", "O", "O", "O", "O", "O", "O", "O", "O", "O", "O", "O", "O", "O", "O", "O", "O", "O", "O", "Al", "Al", "Al", "Al", "Al", "Al", "Al", "Al", "Al", "Al", "Al", "Al", "Al", "Al", "O", "O", "O", "O", "O", "O", "O", "O", "O", "O", "O", "O", "O", "O", "O", "O", "O", "O", "O", "O", "Al", "Al", "Al", "Al", "Al", "Al", "Al", "Al", "Al", "Al", "Al", "Al", "Al", "Al", "O", "O", "O", "O", "O", "Al", "Al", "Al", "Al", "Al", "Al", "Al", "O", "O", "O", "O", "F", "O", "F", "F", "F", "O", "O", "F", "F", "F", "F", "F", "F", "F", "F", "F", "F", "F", "F", "F", "F", "F", "F"], "positions": [[0.001, 0.0, 2.0], [-0.897, 4.668, 2.0], [-1.796, 9.335, 2.0], [3.594, 3.112, 2.0], [2.696, 7.78, 2.0], [8.085, 1.556, 2.0], [7.187, 6.224, 2.0], [-3.37, 9.925, 2.137], [2.019, 3.702, 2.137], [1.121, 8.369, 2.137], [6.511, 2.146, 2.137], [5.612, 6.814, 2.137], [11.002, 0.59, 2.137], [-2.472, 5.258, 2.137], [3.871, 1.453, 2.137], [2.972, 6.121, 2.137], [2.074, 10.788, 2.137], [7.464, 4.565, 2.137], [6.565, 9.233, 2.137], [-0.621, 3.009, 2.137], [-1.519, 7.677, 2.137], [1.299, 1.069, 2.137], [0.401, 5.737, 2.137], [-0.498, 10.404, 2.137], [4.892, 4.181, 2.137], [3.994, 8.848, 2.137], [9.383, 2.625, 2.137], [-4.091, 7.293, 2.137], [0.899, 2.594, 3.002], [0.001, 7.261, 3.002], [5.39, 1.038, 3.002], [4.492, 5.705, 3.002], [3.594, 10.373, 3.002], [8.984, 4.149, 3.002], [-4.49, 8.817, 3.002], [2.699, 0.52, 3.278], [1.797, 5.182, 3.275], [0.896, 9.852, 3.267], [6.285, 3.631, 3.275], [5.389, 8.297, 3.268], [10.782, 2.077, 3.267], [-2.69, 6.746, 3.268], [0.613, 4.034, 4.28], [-0.284, 8.713, 4.274], [5.111, 2.489, 4.292], [4.215, 7.154, 4.283], [9.592, 0.936, 4.28], [8.7, 5.607, 4.278], [-4.773, 10.267, 4.284], [-0.215, 1.619, 4.28], [-1.12, 6.287, 4.277], [4.286, 0.067, 4.283], [3.384, 4.728, 4.282], [2.476, 9.401, 4.271], [7.859, 3.185, 4.28], [6.975, 7.846, 4.282], [2.3, 2.106, 4.288], [1.4, 6.772, 4.265], [6.789, 0.56, 4.287], [5.889, 5.237, 4.288], [4.994, 9.893, 4.276], [10.378, 3.676, 4.283], [-3.091, 8.333, 4.284], [0.009, 0.002, 5.147], [-0.893, 4.669, 5.164], [-1.791, 9.337, 5.162], [3.595, 3.111, 5.162], [2.694, 7.758, 5.143], [8.066, 1.565, 5.146], [7.189, 6.232, 5.122], [0.914, 2.594, 5.626], [-0.002, 7.229, 5.593], [5.383, 1.041, 5.632], [4.49, 5.695, 5.636], [3.583, 10.369, 5.572], [8.976, 4.184, 5.597], [-4.462, 8.818, 5.613], [-0.646, 3.21, 6.459], [-1.486, 7.914, 6.461], [3.877, 1.663, 6.49], [2.979, 6.323, 6.471], [8.37, 0.127, 6.47], [7.446, 4.797, 6.447], [6.563, 9.422, 6.458], [1.092, 0.963, 6.506], [0.202, 5.598, 6.431], [-0.654, 10.3, 6.488], [3.761, 8.744, 6.426], [9.169, 2.526, 6.421], [8.312, 7.181, 6.496], [-3.157, 9.827, 6.445], [2.219, 3.583, 6.47], [1.314, 8.233, 6.414], [6.697, 2.016, 6.518], [5.802, 6.754, 6.509], [11.198, 0.475, 6.434], [-2.301, 5.147, 6.5], [2.689, 0.484, 7.43], [1.752, 5.172, 7.435], [0.938, 9.788, 7.252], [6.324, 3.622, 7.454], [5.294, 8.374, 7.319], [10.728, 2.07, 7.178], [-2.606, 6.799, 7.445], [0.034, -0.064, 7.745], [-0.925, 4.667, 7.776], [-1.741, 9.314, 7.773], [3.607, 3.107, 7.72], [2.664, 7.724, 7.742], [8.099, 1.595, 7.752], [7.184, 6.227, 7.643], [5.12, 9.754, 8.556], [-2.074, 3.51, 8.7], [-2.943, 8.242, 8.589], [-0.179, 8.908, 8.648], [9.696, 1.133, 8.587], [-1.748, 2.085, 9.878], [0.076, 7.086, 9.377], [7.157, -1.146, 9.997], [0.78, 4.151, 10.296], [3.651, 10.366, 9.335], [8.878, 3.998, 9.56], [-4.348, 8.927, 9.353], [2.297, 9.325, 8.599], [-1.276, 6.242, 8.598], [7.709, 3.112, 8.6], [4.73, 4.078, 6.493], [4.257, 7.418, 8.501], [0.61, 4.218, 8.586], [5.12, 2.819, 8.578], [0.136, 5.718, 10.716], [9.434, 2.681, 10.748], [1.561, 6.636, 8.568], [-4.745, 10.442, 8.589], [-3.871, 5.712, 8.508], [6.17, 5.146, 8.565], [2.578, 1.95, 8.568], [-2.207, 10.833, 8.545], [-4.575, 8.79, 10.971], [-5.639, 7.739, 8.665], [8.589, 5.033, 10.822], [0.776, 8.097, 10.708], [-0.463, 1.539, 8.584], [-0.457, 2.958, 10.773], [-1.613, 0.475, 10.583], [2.454, 10.332, 10.702], [7.084, 0.362, 8.644], [2.108, 3.779, 11.175], [3.137, 4.578, 8.557], [6.096, -0.345, 10.983]], "held_atoms": [0, 1, 2, 3, 4, 5, 6, 7, 8, 9, 10, 11, 12, 13, 14, 15, 16, 17, 18, 19, 20, 21, 22, 23, 24, 25, 26, 27, 28, 29, 30, 31, 32, 33, 34], "kicked_atoms": [119, 147], "direction_of_the_kick": [0, 0, 1], "moves_of_over_0.2_Å_by_the_end_of_the_trial_at_8.51_eV": {"Al 116": [-0.21, -0.06, -0.09], "Al 117": [0.01, 0.01, -0.24], "Al 118": [0.14, -0.18, 0.0], "Al 119": [-2.87, -0.41, 4.46], "F 130": [-1.0, -2.01, 5.08], "F 140": [0.21, 0.03, 0.01], "F 141": [-0.07, -0.24, -0.09], "F 143": [-0.98, 0.71, 2.4], "F 145": [0.15, -0.25, 0.02], "F 147": [-5.75, 0.38, 3.78], "F 149": [0.26, -0.16, 0.09]}}, "run_times": ["r²SCAN relaxation in VASP (150 atoms): 697 s on 32 vCPUs (AMD EPYC).", "single point in VASP (r²SCAN), 8 runs (146 to 150 atoms): 95 to 1,346 s each on 32 vCPUs (AMD EPYC, Intel Xeon).", "single points of a free atom or molecule in VASP, in several spin states (r²SCAN), 5 runs (2 to 4 atoms): 38 to 85 s each on 16 vCPUs (AMD EPYC, Intel Xeon).", "a leg of a r²SCAN trajectory in VASP, 17 runs (150 atoms): 169 to 5,223 s each on 32 vCPUs (AMD EPYC, Intel Xeon).", "single points in VASP (r²SCAN, r²SCAN+rVV10, PBEsol, RPBE), 2 runs (148 to 150 atoms): 140 to 840 s each on 32 vCPUs (AMD EPYC, Intel Xeon).", "single points of a free atom or molecule in VASP, in several spin states (r²SCAN, r²SCAN+rVV10, PBEsol, RPBE) (2 atoms): 54 s on 16 vCPUs (Intel Xeon).", "r²SCAN single point in VASP, with Bader's charges by critic2 (150 atoms): 124 s on 32 vCPUs (Intel Xeon).", "single points in VASP (r²SCAN, HSE06), 2 runs (148 to 150 atoms): 793 to 2,858 s each on 32 vCPUs (AMD EPYC).", "single points of a free atom or molecule in VASP, in several spin states (r²SCAN, HSE06) (2 atoms): 73 s on 16 vCPUs (AMD EPYC)."]}